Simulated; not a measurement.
{"formula": "C7H9ClN4O", "space_group": "P-1", "property": "spin–orbit splittings at the band edges", "method": {"name": "r²SCAN with spin–orbit coupling", "program": "dft", "known_error": "In our tests on 11 semiconductors with no atom heavier than tellurium, r²SCAN's split-off energies were typically 5% under the measured ones (in Carrier and Wei, arXiv:cond-mat/0403409), while its gaps are usually too narrow, and its spin splittings have had only one test against measurement (Sakano et al., arXiv:1205.3005)."}, "notes": ["The bands, and so the gap, were made self-consistent with spin–orbit coupling, with no atom moved.", "The crystal has an inversion, which with time reversal keeps every level twofold, so no band's spins are split.", "Coordinates of k are in the reciprocal axes of the conventional cell.", "The remaining notes are on the crystal's structure and ground state.", "In a crystal of molecules, the gap in r²SCAN+rVV10 was typically 35 to 45% narrower than by G₀W₀ in our tests."], "structure": {"cell": {"a": 4.674, "b": 8.167, "c": 11.425, "alpha": 104.48, "beta": 94.71, "gamma": 103.41}, "sites": [["C", "2i", 0.0389, 0.159, 0.2895], ["C", "2i", 0.0998, 0.013, 0.3356], ["C", "2i", 0.1189, 0.1784, 0.1765], ["C", "2i", 0.0984, 0.5978, 0.8154], ["C", "2i", 0.1059, 0.7249, 0.6516], ["C", "2i", 0.192, 0.471, 0.8723], ["C", "2i", 0.3779, 0.9516, 0.1595], ["H", "2i", -0.0014, 0.3865, 0.8941], ["H", "2i", 0.1082, 0.0876, 0.6727], ["H", "2i", 0.178, 0.7219, 0.5632], ["H", "2i", 0.196, 0.0633, 0.4323], ["H", "2i", 0.286, 0.5172, 0.6614], ["H", "2i", 0.3382, 0.0926, 0.033], ["H", "2i", 0.3338, 0.545, 0.959], ["H", "2i", 0.312, 0.3921, 0.8145], ["H", "2i", 0.3793, 0.8413, 0.2989], ["O", "2i", 0.4633, 0.131, 0.8988], ["N", "2i", 0.0507, 0.2975, 0.1254], ["N", "2i", 0.1755, 0.6069, 0.7057], ["N", "2i", 0.2742, 0.0734, 0.1142], ["N", "2i", 0.3082, 0.9348, 0.2676], ["Cl", "2i", 0.4896, 0.6685, 0.4006]], "relaxed_in": "r²SCAN+rVV10", "starting_structure": "a measured one from the Crystallography Open Database"}, "values": {"r²SCAN_gap_without_the_coupling_eV": 3.29, "r²SCAN_gap_with_the_coupling_eV": 3.29, "valence_top_at": "zone-boundary point k = (0, 0.5, −0.5)", "conduction_bottom_at": "near k = (0.5, −0.42, 0.08)", "valence_spin_splitting_meV": 0, "valence_spin_splitting_coefficient_α_eV_Å": 0, "conduction_spin_splitting_meV": 0, "conduction_spin_splitting_coefficient_α_eV_Å": 0}, "ground_state": {"method": "r²SCAN+rVV10", "program": "dft", "energy_above_hull_meV_per_atom": 141, "magnetic_order": "none"}, "notes_on_the_results": {"notes": ["Without the coupling, neither edge is a threefold level that lies clear of the other bands, so no split-off energy is given.", "The remaining notes are on the crystal's structure and ground state.", "Its volume ends 7% smaller than in the measured structure from which it began. The calculation leaves out thermal and zero-point expansion."]}, "run_times": {"this_property": ["r²SCAN single point, 2 runs (44 atoms): 6 s (30 k-points) and 17 s (120 k-points) on 16 vCPUs (AMD EPYC).", "r²SCAN single point with band energies, 2 runs (44 atoms, 30 k-points): 10 s (bands at 45 k-points) and 17 s (bands at 125 k-points) on 16 vCPUs (AMD EPYC).", "r²SCAN+SOC single point with band energies (44 atoms, 30 k-points, with a search for the band edges over many further k-points): 21 s on 16 vCPUs (AMD EPYC).", "Together these used 19 vCPU-minutes."]}}